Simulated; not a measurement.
{"formula": "C15H17F2NO", "space_group": "P-1", "property": "refractive index and optical absorption", "method": {"name": "r²SCAN+rVV10 by independent particles, moved to HSE06's gap, without excitons, local fields, phonons or spin–orbit coupling", "program": "dft", "known_error": "In our tests on three crystals of molecules or rare-gas atoms the refractive index was 6 to 9% too high, partly because their relaxed cells are denser than the measured ones."}, "notes": ["Local fields, which are strong in a molecule or a molecular ion, would lower the index most along its bonds, and can halve the birefringence, though they hardly changed a carbonate's.", "The onsets rest on HSE06's gap, which is too narrow in such crystals, and leave out excitons, which lower a real edge and so take back much of that error, or reverse it. In our two tests, that gap lay 0.3 and 0.4 eV above the measured edge of absorption.", "Coordinates of k are in the reciprocal axes of the conventional cell.", "The remaining notes are on the crystal's structure and ground state.", "In a crystal of molecules, the gap in r²SCAN+rVV10 was typically 35 to 45% narrower than by G₀W₀ in our tests."], "caution": "Some of these results are doubtful; see the notes after them.", "structure": {"cell": {"a": 5.501, "b": 10.303, "c": 11.332, "alpha": 75.88, "beta": 91.13, "gamma": 78.47}, "sites": [["C", "2i", -0.0073, 0.2553, 0.0359], ["C", "2i", 0.0146, 0.7707, 0.7466], ["C", "2i", 0.1066, 0.7924, 0.8539], ["C", "2i", 0.1799, 0.2977, 0.2495], ["C", "2i", 0.1871, 0.3249, 0.0311], ["C", "2i", 0.2718, 0.4572, 0.631], ["C", "2i", 0.2799, 0.3446, 0.1392], ["C", "2i", 0.3004, 0.1543, 0.5965], ["C", "2i", 0.301, 0.3762, 0.9132], ["C", "2i", 0.3642, 0.6006, 0.2934], ["C", "2i", 0.4164, 0.3231, 0.7167], ["C", "2i", 0.4134, 0.9147, 0.2036], ["C", "2i", 0.4697, 0.1891, 0.6807], ["C", "2i", 0.4507, 0.1419, 0.896], ["C", "2i", 0.4551, 0.8252, 0.4456], ["H", "2i", 0.0758, 0.7635, 0.0475], ["H", "2i", 0.0929, 0.8075, 0.661], ["H", "2i", 0.098, 0.5042, 0.6628], ["H", "2i", 0.1903, 0.4762, 0.8634], ["H", "2i", 0.2563, 0.8472, 0.8509], ["H", "2i", 0.257, 0.3139, 0.332], ["H", "2i", 0.2444, 0.4534, 0.5363], ["H", "2i", 0.2242, 0.6346, 0.3528], ["H", "2i", 0.2145, 0.915, 0.1957], ["H", "2i", 0.2723, 0.5938, 0.2094], ["H", "2i", 0.3165, 0.9152, 0.4485], ["H", "2i", 0.3175, 0.0815, 0.9369], ["H", "2i", 0.4183, 0.8582, 0.0298], ["H", "2i", 0.4358, 0.3947, 0.1383], ["H", "2i", 0.4504, 0.7319, 0.5145], ["H", "2i", 0.486, 0.3923, 0.9375], ["H", "2i", 0.4296, 0.019, 0.2016], ["O", "2i", 0.4704, 0.5275, 0.6452], ["N", "2i", 0.3168, 0.2821, 0.8353], ["F", "2i", 0.0899, 0.2458, 0.5431], ["F", "2i", 0.2475, 0.0276, 0.6227]], "relaxed_in": "r²SCAN+rVV10", "starting_structure": "a measured one from the Crystallography Open Database"}, "values": {"refractive_index_at_long_wavelengths": 1.67, "electronic_permittivity": 2.78, "refractive_index_at_589_nm": 1.69, "refractive_index_at_589_nm_by_polarisation": {"at 43° from b": 1.58, "at 36° from a": 1.74, "at 24° from c": 1.75}, "birefringence_at_long_wavelengths": 0.15, "birefringence_at_589_nm": 0.167, "abbe_number": 39, "onset_of_direct_absorption_at_1_per_μm_eV": 4.85, "onset_above_band_gap_eV": 0.23, "onset_of_direct_absorption_at_10_per_μm_eV": 5.75, "direct_absorption_at_589_nm_per_μm": 0, "efficiency_of_an_ideal_solar_cell_0.5_μm_thick_by_direct_absorption_percent": 0.0}, "ground_state": {"method": "r²SCAN+rVV10", "program": "dft", "energy_above_hull_meV_per_atom": 278, "magnetic_order": "none"}, "notes_on_the_results": {"notes": ["Every transition is moved up by 1.04 eV, which makes the least direct gap 4.81 eV, as in HSE06. The band gap in HSE06 is 4.62 eV, and without phonons nothing is absorbed between the two.", "The transition across r²SCAN+rVV10's least direct gap, at the zone-boundary point k = (0.5, 0.5, 0.5), is weak: its Kane energy 2|p|²/m is 0.05 eV, as a mean over polarisations. The first transition at that point whose mean Kane energy is 1 eV or more lies 0.97 eV higher.", "Some polarisation reaches 1 per μm at 4.81 eV, but from 5.49 to 5.65 eV none does, and only at 5.85 eV do they all. The first polarisation lies at 44° from b and the last at 41° from b, 81° apart. In between, the strongest absorption falls back to 0.20 per μm, at 5.55 eV.", "Up to 12 eV, the mean ε₂, smoothed by 0.1 eV, has peaks of 0.23 at 5.1 eV and 4.1 at 6.4 eV.", "A weaker band lies below the main absorption, and the onset at 1 per μm may be either's.", "The remaining notes are on the crystal's structure and ground state.", "Its volume ends 8% smaller than in the measured structure from which it began. The calculation leaves out thermal and zero-point expansion."]}, "run_times": {"this_property": ["HSE06 single point with band energies (72 atoms, 12 k-points, bands at 4 k-points): 31 s on 32 vCPUs (Intel Xeon).", "r²SCAN+rVV10 single point with independent-particle optics (72 atoms, 30 k-points, 260 bands, k·p interpolation between the k-points): 55 s on 16 vCPUs (Intel Xeon).", "r²SCAN+rVV10 single point with independent-particle optics (72 atoms, 30 k-points, 1 k-point for the optics, 103 empty bands): 42 s on 16 vCPUs (Intel Xeon).", "Together these used 42 vCPU-minutes."]}}